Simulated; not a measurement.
{"material": "amorphous Mg₀.₆Al₀.₄O₁.₂ on monolayer MoS₂", "family": "amorphous insulators on monolayer channels", "design": {"channel": "MoS2", "host": "Mg", "guest": "Al", "share": 0.4, "nitrogen": 0}, "what": "one cell of amorphous Mg₀.₆Al₀.₄O₁.₂", "formula": "Al24Mg36O72", "method": "Quenched from the melt with the learned potential PET-MAD, which also gave the vibrations, and relaxed with its cell in r²SCAN (our DFT code). The gap with vibrations is from one snapshot, so its difference from the gap at rest is noisy. A gap is at Γ. It passes over one filled level for every 20 anions, and up to as many empty ones that are spread over fewer than ten atoms. The optical permittivity is from r²SCAN in VASP.", "check_against_measurements": {"summary": "This method failed its check, against 20 barriers for holes by photoemission on MoS₂ and WS₂ of one or more layers. A change of insulator was 1.31 eV off (root mean square), where 0.5 was allowed and predicting no change gives 1.28. The values were 1.0 eV off, and the worst, one each of TiO₂ and ZnO, 2.5 eV. Three changes of channel on silica were 0.95 eV off, against 0.57. Six conduction edges by internal photoemission were from 0.4 eV too low to 1.4 eV too high. These figures are from before hydrogen was tethered to the anions in the melt. The channel's gap, which the barrier for electrons subtracts, is unchecked, as are the density, the permittivity and the bonds.", "properties": {}}, "caveats": ["By our own rule, a cell is partly crystallised if its cations' strongest Bragg peak is over half a perfect crystal's. Glassy ones have 0.15 to 0.4 of it, and some lie between.", "The hybrid's gaps of these glasses can miss those of real films by about 2 eV either way. Silica's is 9.9 eV against a measured 8.9 (Afanas'ev and Stesmans, 2000)."], "quench_ps": 14.7, "partly_crystallised": false, "density_g_cm3": 2.764, "optical_permittivity_zz": 2.668, "gap_ev": {"r2scan": 3.707, "hse06": 4.74, "dielectric_dependent_pbe0": 6.683, "dielectric_dependent_pbe0_with_vibrations": 6.444}, "cations": {"Al": {"anions_around": 4.125, "median_bond_angstrom": 1.77}, "Mg": {"anions_around": 4.444, "median_bond_angstrom": 2.018}}, "largest_force_left_ev_angstrom": 0.041, "structure_from_learned_potential": {"lattice_angstrom": [[11.69, 0.0, 0.0], [0.0, 11.69, 0.0], [0.0, 0.0, 11.69]], "sites_fractional": [["Mg", 0.6022, 0.7805, 0.7252], ["Al", 0.1261, 0.6663, 0.321], ["O", 0.4492, 0.8312, 0.7426], ["O", 0.2517, 0.422, 0.5004], ["O", 0.599, 0.2284, 0.8792], ["O", 0.5877, 0.4954, 0.4759], ["Mg", 0.7726, 0.0708, 0.331], ["Mg", 0.1211, 0.8632, 0.9956], ["Al", 0.4784, 0.1791, 0.9564], ["O", 0.3428, 0.2362, 0.909], ["O", 0.9212, 0.6366, 0.6499], ["Al", 0.9829, 0.2656, 0.3113], ["O", 0.8288, 0.4301, 0.5146], ["Mg", 0.8725, 0.6209, 0.163], ["O", 0.2419, 0.0102, 0.4448], ["O", 0.4315, 0.2768, 0.6061], ["Mg", 0.5454, 0.2022, 0.2431], ["O", 0.8606, 0.2065, 0.3648], ["Al", 0.566, 0.8974, 0.2762], ["O", 0.4689, 0.0205, 0.9774], ["O", 0.957, 0.2422, 0.6453], ["O", 0.9617, 0.5208, 0.0562], ["O", 0.0348, 0.0259, 0.4917], ["Al", 0.2368, 0.9771, 0.8024], ["O", 0.7467, 0.3879, 0.0393], ["O", 0.0945, 0.4885, 0.8687], ["O", 0.794, 0.5065, 0.2627], ["Mg", 0.8297, 0.2198, 0.5298], ["Mg", 0.4329, 0.8531, 0.9068], ["O", 0.8335, 0.7632, 0.8523], ["Mg", 0.8035, 0.914, 0.7689], ["Mg", 0.7982, 0.8064, 0.0322], ["Al", 0.8725, 0.0109, 0.9765], ["O", 0.658, 0.8584, 0.3892], ["O", 0.0583, 0.6039, 0.444], ["Al", 0.6853, 0.4009, 0.548], ["Mg", 0.0348, 0.3441, 0.7903], ["Al", 0.056, 0.5939, 0.5905], ["Mg", 0.3247, 0.9987, 0.0625], ["Mg", 0.7603, 0.2356, 0.9381], ["O", 0.3078, 0.0446, 0.2204], ["O", 0.5086, 0.5265, 0.1792], ["Mg", 0.3714, 0.4364, 0.6163], ["Al", 0.2587, 0.8854, 0.2438], ["O", 0.4489, 0.6973, 0.9696], ["Mg", 0.3251, 0.4132, 0.9173], ["Al", 0.7882, 0.7991, 0.3398], ["Al", 0.7876, 0.3715, 0.1914], ["O", 0.6194, 0.0421, 0.2413], ["Mg", 0.0092, 0.1139, 0.7427], ["O", 0.4933, 0.5179, 0.6994], ["Mg", 0.2791, 0.6919, 0.9751], ["O", 0.514, 0.0424, 0.5356], ["O", 0.2476, 0.5192, 0.0419], ["Al", 0.186, 0.4348, 0.3665], ["O", 0.9027, 0.0305, 0.8311], ["O", 0.2767, 0.3393, 0.2862], ["O", 0.9294, 0.323, 0.1841], ["O", 0.7323, 0.6458, 0.0333], ["O", 0.651, 0.9348, 0.7047], ["O", 0.2024, 0.2008, 0.5676], ["Mg", 0.4866, 0.9893, 0.6949], ["O", 0.5732, 0.8331, 0.143], ["Al", 0.9003, 0.9615, 0.4978], ["Mg", 0.2282, 0.2017, 0.2048], ["Mg", 0.9816, 0.2415, 0.0518], ["Al", 0.1007, 0.5516, 0.0072], ["Al", 0.5469, 0.6001, 0.5801], ["O", 0.0988, 0.6959, 0.9567], ["O", 0.8124, 0.7786, 0.1964], ["Mg", 0.0826, 0.3226, 0.5563], ["Al", 0.746, 0.6428, 0.8841], ["O", 0.0531, 0.4563, 0.657], ["O", 0.2031, 0.0298, 0.9454], ["O", 0.9592, 0.9036, 0.0422], ["O", 0.1477, 0.2337, 0.0619], ["O", 0.3438, 0.0604, 0.7394], ["Mg", 0.5702, 0.3732, 0.7856], ["Mg", 0.3164, 0.7317, 0.7108], ["O", 0.2744, 0.3973, 0.7484], ["O", 0.2602, 0.838, 0.8552], ["O", 0.1309, 0.211, 0.8115], ["Mg", 0.3172, 0.2728, 0.4525], ["Al", 0.475, 0.5891, 0.8527], ["Al", 0.1136, 0.0318, 0.3583], ["Mg", 0.6182, 0.4847, 0.3068], ["O", 0.3182, 0.5992, 0.8254], ["O", 0.268, 0.8418, 0.0956], ["O", 0.128, 0.9939, 0.6989], ["Mg", 0.5688, 0.3943, 0.0732], ["Mg", 0.9712, 0.8547, 0.2077], ["O", 0.8293, 0.6858, 0.4272], ["O", 0.6119, 0.6537, 0.8285], ["Al", 0.8686, 0.4469, 0.9653], ["O", 0.2319, 0.7706, 0.3433], ["Mg", 0.9758, 0.6672, 0.8272], ["O", 0.9166, 0.317, 0.9077], ["O", 0.0945, 0.1663, 0.3], ["Mg", 0.2961, 0.2259, 0.7165], ["Mg", 0.395, 0.0367, 0.3877], ["O", 0.6695, 0.6886, 0.6042], ["O", 0.8471, 0.5363, 0.846], ["O", 0.2157, 0.5531, 0.283], ["Mg", 0.8581, 0.4701, 0.6803], ["O", 0.7848, 0.0556, 0.5065], ["Mg", 0.9, 0.5267, 0.3988], ["O", 0.8503, 0.1398, 0.0445], ["Mg", 0.5642, 0.6726, 0.0908], ["Al", 0.1939, 0.5244, 0.7601], ["O", 0.7353, 0.9462, 0.9728], ["O", 0.4923, 0.4527, 0.9231], ["Mg", 0.6601, 0.9535, 0.5391], ["Mg", 0.334, 0.4859, 0.1872], ["O", 0.4523, 0.1957, 0.3852], ["O", 0.6595, 0.257, 0.5168], ["O", 0.4888, 0.241, 0.0924], ["O", 0.4194, 0.6769, 0.5537], ["O", 0.0186, 0.6922, 0.2244], ["O", 0.4247, 0.8824, 0.3281], ["O", 0.8549, 0.8591, 0.5986], ["O", 0.6509, 0.3313, 0.2392], ["Al", 0.8158, 0.7152, 0.5732], ["Al", 0.5258, 0.1938, 0.5206], ["O", 0.8806, 0.9227, 0.3508], ["Mg", 0.3712, 0.7571, 0.4234], ["Al", 0.2025, 0.1814, 0.9367], ["O", 0.1648, 0.6508, 0.6755], ["O", 0.1106, 0.9314, 0.2518], ["Al", 0.1682, 0.0547, 0.5684], ["O", 0.7027, 0.4081, 0.6967], ["Mg", 0.6107, 0.9815, 0.0698], ["O", 0.0459, 0.3772, 0.3928]]}, "structure_after_r2scan": {"lattice_angstrom": [[11.446, -0.156, -0.229], [-0.156, 11.938, 0.126], [-0.229, 0.126, 11.767]], "sites_fractional": [["Mg", 0.5691, 0.7679, 0.6876], ["Al", 0.1291, 0.6606, 0.3206], ["O", 0.4287, 0.8364, 0.7389], ["O", 0.2621, 0.4197, 0.4932], ["O", 0.5915, 0.2319, 0.8768], ["O", 0.5886, 0.4823, 0.4728], ["Mg", 0.7748, 0.0658, 0.3303], ["Mg", 0.1193, 0.8587, 0.9979], ["Al", 0.4756, 0.1786, 0.9576], ["O", 0.3396, 0.238, 0.9093], ["O", 0.9387, 0.6371, 0.6531], ["Al", 0.9846, 0.2598, 0.3089], ["O", 0.8294, 0.4444, 0.5221], ["Mg", 0.8742, 0.6225, 0.1582], ["O", 0.2479, 0.019, 0.4548], ["O", 0.4389, 0.2758, 0.6096], ["Mg", 0.544, 0.2041, 0.2435], ["O", 0.8614, 0.2011, 0.3643], ["Al", 0.5601, 0.9009, 0.2744], ["O", 0.4698, 0.0236, 0.9818], ["O", 0.9571, 0.2367, 0.6414], ["O", 0.9586, 0.5218, 0.051], ["O", 0.0377, 0.0269, 0.4931], ["Al", 0.2414, 0.9846, 0.8122], ["O", 0.7418, 0.3899, 0.0388], ["O", 0.0837, 0.4984, 0.8579], ["O", 0.7971, 0.5077, 0.2583], ["Mg", 0.8332, 0.2039, 0.5271], ["Mg", 0.4464, 0.8528, 0.9068], ["O", 0.8403, 0.7641, 0.8547], ["Mg", 0.801, 0.902, 0.7609], ["Mg", 0.8041, 0.8074, 0.03], ["Al", 0.8696, 0.0098, 0.9696], ["O", 0.6562, 0.8581, 0.3858], ["O", 0.0551, 0.5989, 0.4395], ["Al", 0.6896, 0.3885, 0.5449], ["Mg", 0.0171, 0.344, 0.778], ["Al", 0.0627, 0.586, 0.5853], ["Mg", 0.3261, 0.9949, 0.0689], ["Mg", 0.754, 0.2397, 0.9346], ["O", 0.3108, 0.0481, 0.2225], ["O", 0.5084, 0.5271, 0.1793], ["Mg", 0.3723, 0.4296, 0.6173], ["Al", 0.2618, 0.8808, 0.2539], ["O", 0.4497, 0.6996, 0.9738], ["Mg", 0.3251, 0.4119, 0.9218], ["Al", 0.7857, 0.7998, 0.3369], ["Al", 0.7886, 0.3752, 0.1895], ["O", 0.6169, 0.0434, 0.2419], ["Mg", 0.0075, 0.1116, 0.7427], ["O", 0.4885, 0.5233, 0.6949], ["Mg", 0.2807, 0.6926, 0.9901], ["O", 0.5114, 0.0447, 0.5355], ["O", 0.2461, 0.5133, 0.0414], ["Al", 0.1885, 0.4294, 0.3615], ["O", 0.8983, 0.023, 0.8251], ["O", 0.2774, 0.3388, 0.2829], ["O", 0.9271, 0.3185, 0.1818], ["O", 0.7283, 0.6521, 0.0294], ["O", 0.6442, 0.9145, 0.6899], ["O", 0.2041, 0.2038, 0.5734], ["Mg", 0.483, 0.9878, 0.6916], ["O", 0.5649, 0.8371, 0.1449], ["Al", 0.9033, 0.9568, 0.4971], ["Mg", 0.2303, 0.2003, 0.2038], ["Mg", 0.9777, 0.2471, 0.0472], ["Al", 0.0995, 0.5485, 0.9998], ["Al", 0.5698, 0.5826, 0.5801], ["O", 0.1007, 0.6939, 0.959], ["O", 0.81, 0.7767, 0.196], ["Mg", 0.0826, 0.3204, 0.5551], ["Al", 0.736, 0.6554, 0.8805], ["O", 0.0754, 0.4523, 0.6509], ["O", 0.2039, 0.0359, 0.9494], ["O", 0.9598, 0.9064, 0.044], ["O", 0.146, 0.2362, 0.0612], ["O", 0.3505, 0.0663, 0.7479], ["Mg", 0.5587, 0.3752, 0.7845], ["Mg", 0.2866, 0.7447, 0.7438], ["O", 0.2829, 0.3983, 0.7538], ["O", 0.2561, 0.847, 0.8713], ["O", 0.1208, 0.2172, 0.8159], ["Mg", 0.3179, 0.2712, 0.4535], ["Al", 0.4698, 0.5941, 0.8554], ["Al", 0.1176, 0.0323, 0.3631], ["Mg", 0.6197, 0.4805, 0.3061], ["O", 0.3123, 0.6016, 0.8331], ["O", 0.2646, 0.8415, 0.1071], ["O", 0.1308, 0.999, 0.7045], ["Mg", 0.5661, 0.3974, 0.0736], ["Mg", 0.974, 0.854, 0.2109], ["O", 0.8277, 0.6903, 0.4279], ["O", 0.5982, 0.673, 0.8223], ["Al", 0.8588, 0.4512, 0.9599], ["O", 0.2399, 0.7613, 0.3514], ["Mg", 0.9747, 0.6609, 0.8286], ["O", 0.9064, 0.3263, 0.9039], ["O", 0.0952, 0.1617, 0.2976], ["Mg", 0.2978, 0.228, 0.7249], ["Mg", 0.3963, 0.0418, 0.3861], ["O", 0.7054, 0.6493, 0.6275], ["O", 0.8272, 0.5437, 0.8455], ["O", 0.2131, 0.5491, 0.2802], ["Mg", 0.8152, 0.5114, 0.6802], ["O", 0.7858, 0.0456, 0.5036], ["Mg", 0.8927, 0.5343, 0.3997], ["O", 0.849, 0.1377, 0.0313], ["Mg", 0.567, 0.6763, 0.0969], ["Al", 0.1944, 0.5187, 0.7538], ["O", 0.7304, 0.9408, 0.9731], ["O", 0.4941, 0.4586, 0.9222], ["Mg", 0.6522, 0.9521, 0.5307], ["Mg", 0.3323, 0.4835, 0.1894], ["O", 0.4535, 0.1996, 0.3865], ["O", 0.6676, 0.248, 0.516], ["O", 0.4882, 0.2429, 0.0906], ["O", 0.4915, 0.7025, 0.5428], ["O", 0.0213, 0.6956, 0.2214], ["O", 0.4202, 0.8882, 0.3311], ["O", 0.8652, 0.8553, 0.5996], ["O", 0.6515, 0.3337, 0.2398], ["Al", 0.8315, 0.7148, 0.5735], ["Al", 0.527, 0.1932, 0.524], ["O", 0.8816, 0.9215, 0.3501], ["Mg", 0.3862, 0.7597, 0.4328], ["Al", 0.1975, 0.1837, 0.9396], ["O", 0.1804, 0.6453, 0.6619], ["O", 0.1153, 0.9268, 0.2677], ["Al", 0.1724, 0.0595, 0.5746], ["O", 0.6885, 0.4033, 0.6915], ["Mg", 0.6147, 0.9831, 0.0729], ["O", 0.0498, 0.3677, 0.3912]]}, "run_times": ["r²SCAN and HSE06 on the channel in our DFT code, 2 runs (3 to 12 atoms): 8 to 30 s each on 16 vCPUs (AMD EPYC, Intel Xeon).", "melt, quench and vibrations of the glass with PET-MAD, 6 runs (132 atoms): 1,480 to 3,333 s each on 4 vCPUs (AMD EPYC, Intel Xeon).", "r²SCAN relaxation of the glass in our DFT code, 6 runs (132 atoms): 103 to 296 s each on 16 vCPUs (AMD EPYC).", "levels of the glass in our DFT code, once with HSE06 and twice with dielectric-dependent PBE0, 6 runs (132 atoms): 271 to 443 s each on 16 vCPUs (AMD EPYC).", "melt and quench of the film with PET-MAD, 16 runs (155 atoms): 2,309 to 3,369 s each on 4 vCPUs (AMD EPYC).", "relaxation of the sheet on the film with PET-MAD and D3, 16 runs (191 atoms): 580 to 854 s each on 4 vCPUs (AMD EPYC).", "r²SCAN+rVV10 relaxation of the stack in our DFT code, 16 runs (191 atoms): 63 to 221 s each on 16 vCPUs (AMD EPYC, Intel Xeon)."]}